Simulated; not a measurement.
{"formula": "CaAlCmO4", "space_group": "I4mm", "property": "refractive index and optical absorption", "method": {"name": "r²SCAN by independent particles, moved to HSE06's gap, without excitons, local fields, phonons or spin–orbit coupling", "program": "dft", "known_error": "We have no test on magnets, and in our tests on 54 other crystals with direct gaps over 1.2 eV, it missed the refractive index measured below the gap by 3% on average."}, "notes": ["In a magnet one shift for all transitions is crude, and those within an ion's own shell, which colour many such crystals, are missing. If p, d or f levels of Cm form a band edge, spin–orbit coupling mixes them, which can brighten a weak or forbidden transition, though not one that parity forbids, and can shrink the spread between polarisations. r²SCAN misplaces the f levels of Cm, so the transitions from or to them are unreliable.", "Spin–orbit coupling, which is left out, narrows the band gap by an estimated 0.37 eV, and may move the onsets by as much.", "The onsets share the error of HSE06's gap. We have no test on such magnets, and in our tests on four magnetic dioxides of actinides HSE06 missed the measured gap by 0.3 eV on average.", "The remaining notes are on the crystal's structure and ground state.", "Nearly all the compounds of Cm from which the hull is built are copies of like elements' compounds, so a missing competing phase is likelier than usual.", "The gap in r²SCAN is typically 20 to 30% too narrow, by our tests.", "With spin–orbit coupling a gap in r²SCAN is usually too narrow, so it needn't be nearer the real one than the gap without.", "r²SCAN can choose the wrong magnetic order, or give one to a crystal that really has none."], "caution": "Some of these results are doubtful; see the notes after them.", "values": {"refractive_index_at_long_wavelengths": 1.97, "electronic_permittivity": 3.9, "refractive_index_at_589_nm": 2.01, "refractive_index_at_589_nm_by_polarisation": {"across c": 2.0, "along c": 2.02}, "birefringence_at_long_wavelengths": 0.019, "birefringence_at_589_nm": 0.018, "abbe_number": 45, "onset_of_direct_absorption_at_1_per_μm_eV": 5.02, "onset_above_band_gap_eV": 0.26, "onset_of_direct_absorption_at_10_per_μm_eV": 5.65, "direct_absorption_at_589_nm_per_μm": 0, "efficiency_of_an_ideal_solar_cell_0.5_μm_thick_by_direct_absorption_percent": 0.0}, "structure": {"cell": {"a": 3.673, "c": 12.073}, "sites": [["Ca", "2a", 0, 0, 0], ["Al", "2a", 0, 0, 0.3659], ["Cm", "2a", 0, 0, 0.715], ["O", "2a", 0, 0, 0.1898], ["O", "2a", 0, 0, 0.5235], ["O", "4b", 0, 0.5, 0.3548]], "relaxed_in": "r²SCAN", "starting_structure": "a guess, made by putting other elements into another crystal's structure, with its cell estimated from like compounds, by learned potentials and a fit to DFT's volumes"}, "ground_state": {"method": "r²SCAN", "program": "dft", "energy_above_hull_meV_per_atom": 0, "magnetic_order": "antiferromagnetic"}, "notes_on_the_results": {"notes": ["Every transition is moved up by 1.31 eV, which makes the least direct gap 4.80 eV, as in HSE06. The band gap in HSE06 is 4.76 eV, and without phonons nothing is absorbed between the two.", "The transition across r²SCAN's least direct gap is weak: its Kane energy 2|p|²/m is 0.07 eV, as a mean over polarisations (0.11 across c and 0.00 along c). The first transition at that point whose mean Kane energy is 1 eV or more lies 2.26 eV higher.", "Some polarisation reaches 1 per μm at 4.96 eV, and at 5.07 eV all of them do, a spread of 0.11 eV. By axis, it is first reached at 5.05 eV across c and 4.96 eV along c.", "Up to 12 eV, the mean ε₂, smoothed by 0.1 eV, has peaks of 1.3 at 6.0 eV, 4.1 at 7.7 eV and 5.4 at 10.3 eV.", "The order of its spins splits polarisations that the given structure makes alike, so the spread of the onsets is unsure, and the birefringence may owe something to that order."]}, "run_times": {"this_property": ["HSE06 single point with band energies (14 atoms, 36 k-points, bands at 4 k-points, spin-polarised): 81 s on 16 vCPUs (Intel Xeon).", "r²SCAN single point with independent-particle optics, 2 runs (14 atoms, 256 k-points, spin-polarised): 20 s (1 k-point for the optics, 56 empty bands) and 3.8 min (72 empty bands, k·p interpolation between the k-points) on 16 vCPUs (Intel Xeon).", "Together these used 88 vCPU-minutes."]}}